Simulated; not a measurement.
{"material": "amorphous SiO₂/largely crystalline HfO₂ with an oxide layer of Gd, at 10.9×10¹⁴ cations/cm²", "family": "thinner and thicker dipole layers between amorphous silica and largely crystalline hafnia", "design": {"dopant": "Gd", "codopant": null, "share": 50, "cations": 12}, "added_cations_1e14_per_cm2": {"Gd": 10.88}, "method": "Learned potentials made this structure. NEP89 quenched the two films, and PET-MAD relaxed them, and then, with every mass set to 25 u, melted the middle of the stack at 5000 K, held it at 3200 K for 4.5 ps, cooled it to 1400 K in 9 ps and then to 100 K, and relaxed it. r²SCAN in VASP at 420 eV (PAW, Γ point, dipole correction) then relaxed it for up to 12 steps, towards 0.12 eV/Å. Atoms tagged 0 stayed where the potentials put them, and those tagged 2 moved as one body. A threshold shift is the vacuum step of a blank, which is the same stack with a layer of HfO₂, less this stack's. The learned potential is poor for open 4f shells, so it melted Y in place of Gd, and only the DFT relaxation tells the two apart. There Gd is trivalent, with its 4f electrons held in the core, so their levels are left out of the gap. Our DFT code has no PAW file of Eu, Gd or Yb with 4f in the core, so VASP calculated these cells. The undoped ones are our DFT code's. The blank's layer has as many cations as this one. What HSE06 adds to the blank is taken from a blank with eight. No cell was tested for whether bonds still join the silica to the hafnia.", "check_against_measurements": "At this dose the method failed its check. With La, Al and Y, mean shifts from the blank were 0.37 V off, where predicting no shift gives 0.29, though the three came out in the measured order. From the stack with no layer, which wasn't the check's zero, they were 0.20 V off. The measured values were interpolated or scaled from other doses, and the other elements and quantities are unchecked at this one. Measured with Gd alone, in other stacks: about −0.35 V from a cap of unknown dose, though +0.11 V without the gate's silicon overlayer (Caraveo-Frescas et al., Applied Physics Letters, 2012).", "limits": "There is no silicon channel, gate metal or fixed charge, and the layer was put at the interface by hand. The potentials have no explicit long-range electrostatics. PET-MAD's energies favour large dipoles more than r²SCAN's do, so it probably exaggerates differences between layers. The slab's free faces can set its gap. The melt's height is fixed by an assumed volume for each oxide, which the added thickness mostly repeats.", "note": "This is one small glass. Its step scatters from glass to glass by 0.6 to 1.2 V, depending on the layer, so only the mean of many is a prediction. A state's shares are of its weight inside VASP's PAW spheres, and another division would give other shares.", "zero_of_the_shifts": "The blank only adds HfO₂ to HfO₂, which should shift nothing, yet its vacuum step lies 0.41 ± 0.05 V from that of the stack with no layer, for an unknown cause. So the zero of these shifts is unsure by about that much, and those from the blank were mostly more negative than the measured ones.", "threshold_shift_of_all_cells_V": {"mean": -0.701, "standard_error": 0.078, "cells": 128, "mean_from_the_stack_with_no_layer": -0.291}, "r2SCAN": {"vacuum_step_hafnia_less_silica_eV": -2.287, "slab_gap_eV": 3.785, "highest_filled_state_shares": {"O": 0.9, "Si": 0.0, "Hf": 0.01, "Gd": 0.08}, "lowest_empty_state_shares": {"O": 0.15, "Si": 0.0, "Hf": 0.85, "Gd": 0.0}, "threshold_shift_V": 0.305, "largest_force_left_eV_per_angstrom": 1.195, "dopants": {"Gd": {"effective_coordination_number": 5.46, "oxygen_bond_angstrom": 2.303, "share_of_its_oxygens_on_Si": 0.53, "share_of_its_oxygens_on_Hf": 0.32}}, "Si_O_Si_bridges": 40, "oxygens_on_one_Si": 16, "O_O_bonds": 0}, "structure_from_the_learned_potentials": {"cell_angstrom": [10.5, 10.5, 30.0], "elements": "O O O O Si O Si O O O O O Si O O Si Si Si O Si Si O O O Si O Si O O Si O O O Si O O O O O Si Si O O Si O O O O O Si Si O O O O O O Si Si O Si O O O Si Si O O Si O O Si O O Hf Hf O O O O O O O O O Hf Hf O Hf O Hf Hf Hf Hf O O Hf O Hf O O O O O O O O Hf Hf O Hf Hf Hf O O O Hf O O O O O O Hf O Hf O O O O O O Hf Hf O O O Hf O O O O Hf Hf Gd O O O Gd Gd Gd Gd O O Gd O O O O O O O O Gd Gd O O Gd O Gd Gd Gd O O", "tags": "101100001101111010111001000011101101111100010001011101000000111001010010112112121122211212111222212212111212222211222221211211111212212111122212111111111111111111111111111111", "positions_angstrom": [[4.413, 7.596, 10.438], [8.443, 6.073, 7.587], [5.404, 5.327, 9.639], [8.055, 8.93, 12.182], [9.724, 2.888, 8.069], [2.887, 0.908, 7.773], [4.263, 3.494, 6.741], [10.034, 6.24, 5.577], [0.882, 9.228, 9.819], [9.74, 6.12, 12.683], [4.219, 4.968, 6.074], [10.152, 6.482, 9.985], [3.27, 1.928, 9.071], [1.013, 7.424, 14.761], [1.06, 4.668, 11.603], [7.697, 0.242, 5.598], [2.468, 4.077, 10.906], [8.454, 5.959, 5.954], [7.454, 0.965, 11.4], [1.92, 6.181, 15.248], [4.864, 1.999, 15.256], [3.634, 6.554, 7.936], [2.22, 6.694, 5.771], [3.602, 3.673, 12.007], [1.938, 1.7, 6.687], [7.77, 4.581, 5.364], [6.352, 8.117, 5.858], [4.83, 7.526, 5.714], [7.912, 5.426, 10.089], [7.108, 9.827, 11.286], [6.815, 3.209, 10.698], [3.028, 2.708, 5.985], [8.925, 8.764, 8.697], [9.112, 5.654, 9.033], [8.655, 2.882, 6.881], [8.994, 2.099, 9.359], [1.262, 5.796, 16.708], [6.144, 1.938, 16.303], [4.28, 1.223, 10.045], [8.289, 2.311, 10.837], [7.491, 9.409, 8.241], [9.236, 10.458, 5.155], [0.541, 7.594, 7.672], [1.388, 9.052, 11.362], [6.641, 9.567, 5.126], [3.904, 3.24, 8.333], [10.012, 4.357, 8.703], [6.85, 9.676, 9.68], [6.643, 8.289, 7.441], [4.089, 6.287, 9.5], [6.533, 4.869, 10.705], [0.508, 9.86, 12.403], [7.672, 0.173, 7.232], [2.949, 9.468, 11.493], [0.144, 10.117, 7.44], [0.609, 8.67, 5.271], [5.844, 3.1, 6.57], [0.024, 8.908, 8.52], [0.727, 7.261, 6.072], [7.322, 1.73, 5.046], [0.299, 6.163, 11.459], [4.355, 7.955, 13.199], [1.274, 7.434, 11.722], [1.306, 0.767, 5.515], [0.179, 10.134, 5.809], [4.315, 8.616, 11.748], [0.671, 2.4, 7.488], [6.224, 5.258, 12.246], [3.73, 6.478, 6.338], [7.495, 7.1, 5.312], [5.513, 9.82, 11.788], [7.357, 3.101, 5.953], [2.072, 2.04, 20.812], [4.958, 0.179, 18.986], [7.25, 7.134, 24.526], [0.918, 3.722, 20.729], [9.962, 3.628, 19.311], [8.398, 1.885, 24.954], [9.246, 2.872, 11.957], [8.724, 3.636, 23.141], [7.311, 1.919, 20.996], [10.37, 8.898, 21.209], [3.148, 5.381, 24.951], [0.75, 3.632, 22.948], [0.711, 8.884, 24.906], [0.886, 0.287, 20.838], [8.74, 1.934, 19.508], [8.399, 8.883, 24.954], [6.122, 3.578, 20.754], [5.999, 3.637, 22.941], [3.684, 8.825, 18.925], [3.492, 1.732, 19.401], [0.819, 7.024, 20.837], [7.25, 3.635, 24.527], [3.154, 8.888, 24.95], [5.958, 8.886, 24.895], [4.59, 8.887, 23.42], [10.068, 1.9, 21.252], [9.842, 8.885, 23.432], [3.153, 1.885, 24.95], [10.082, 7.157, 19.204], [3.469, 3.635, 23.133], [8.422, 8.837, 17.571], [4.86, 6.99, 19.106], [2.237, 1.67, 17.868], [3.474, 7.135, 23.141], [4.802, 1.75, 21.245], [4.589, 1.887, 23.42], [7.253, 0.133, 24.527], [0.709, 1.886, 24.908], [9.841, 1.886, 23.433], [2.003, 3.633, 24.53], [6.133, 0.097, 20.834], [3.512, 6.504, 15.357], [8.722, 7.138, 23.135], [5.953, 5.386, 24.898], [2.003, 7.135, 24.531], [6.0, 7.133, 22.939], [0.752, 7.138, 22.947], [10.17, 0.181, 19.221], [3.473, 0.137, 23.134], [10.033, 5.416, 21.206], [10.291, 9.574, 15.67], [2.008, 0.134, 24.532], [2.552, 10.196, 19.946], [6.162, 7.151, 20.795], [2.082, 5.372, 21.239], [2.823, 8.932, 17.238], [2.088, 4.187, 19.022], [0.705, 5.389, 24.899], [4.864, 8.872, 21.17], [8.396, 5.387, 24.95], [4.587, 5.384, 23.422], [3.471, 5.475, 19.755], [5.957, 1.888, 24.894], [7.426, 3.587, 19.042], [7.268, 5.309, 20.939], [8.682, 5.338, 19.439], [7.566, 0.115, 19.327], [8.726, 0.135, 23.141], [0.752, 0.134, 22.951], [6.001, 0.134, 22.941], [8.768, 8.855, 19.553], [9.837, 5.388, 23.426], [1.97, 3.605, 16.724], [4.574, 3.588, 19.391], [2.412, 7.359, 19.693], [2.134, 2.739, 10.007], [0.044, 3.541, 13.635], [7.824, 5.757, 13.764], [3.892, 8.84, 15.277], [7.716, 3.615, 16.496], [5.68, 8.81, 16.565], [8.78, 4.069, 14.678], [5.206, 1.836, 11.796], [6.329, 5.327, 15.43], [0.564, 2.442, 15.558], [8.704, 1.67, 17.425], [2.859, 5.423, 10.087], [7.504, 7.145, 19.25], [5.412, 2.64, 13.843], [8.482, 7.33, 15.179], [4.241, 0.53, 15.068], [6.937, 7.051, 16.847], [0.26, 0.736, 16.876], [1.9, 4.766, 14.407], [4.798, 5.424, 21.293], [9.838, 8.626, 13.683], [7.415, 8.854, 21.092], [10.18, 7.494, 16.685], [6.818, 0.051, 17.261], [4.416, 4.78, 14.056], [3.893, 3.246, 15.732], [8.552, 5.525, 17.428]]}, "structure_after_r2SCAN": {"cell_angstrom": [10.5, 10.5, 30.0], "elements": "O O O O Si O Si O O O O O Si O O Si Si Si O Si Si O O O Si O Si O O Si O O O Si O O O O O Si Si O O Si O O O O O Si Si O O O O O O Si Si O Si O O O Si Si O O Si O O Si O O Hf Hf O O O O O O O O O Hf Hf O Hf O Hf Hf Hf Hf O O Hf O Hf O O O O O O O O Hf Hf O Hf Hf Hf O O O Hf O O O O O O Hf O Hf O O O O O O Hf Hf O O O Hf O O O O Hf Hf Gd O O O Gd Gd Gd Gd O O Gd O O O O O O O O Gd Gd O O Gd O Gd Gd Gd O O", "tags": "101100001101111010111001000011101101111100010001011101000000111001010010112112121122211212111222212212111212222211222221211211111212212111122212111111111111111111111111111111", "positions_angstrom": [[4.513, 7.551, 10.298], [8.443, 6.073, 7.587], [5.485, 5.277, 9.336], [8.019, 8.798, 11.948], [9.724, 2.888, 8.069], [2.887, 0.908, 7.773], [4.263, 3.494, 6.741], [10.034, 6.24, 5.577], [0.949, 9.257, 9.761], [9.742, 6.145, 12.562], [4.219, 4.968, 6.074], [10.108, 6.553, 9.913], [3.272, 1.919, 9.057], [0.986, 7.67, 14.555], [1.013, 4.703, 11.421], [7.697, 0.242, 5.598], [2.43, 4.026, 10.848], [8.454, 5.959, 5.954], [7.384, 0.891, 11.39], [1.744, 6.357, 15.086], [4.66, 2.223, 14.867], [3.634, 6.554, 7.936], [2.22, 6.694, 5.771], [3.428, 3.539, 12.028], [1.938, 1.7, 6.687], [7.77, 4.581, 5.364], [6.352, 8.117, 5.858], [4.83, 7.526, 5.714], [7.928, 5.349, 10.099], [7.044, 9.778, 11.187], [6.71, 3.107, 10.54], [3.028, 2.708, 5.985], [8.924, 8.813, 8.761], [9.098, 5.642, 9.014], [8.655, 2.882, 6.881], [8.955, 2.047, 9.301], [0.923, 5.911, 16.438], [5.644, 2.031, 16.151], [4.263, 1.242, 10.072], [8.161, 2.238, 10.733], [7.491, 9.409, 8.241], [9.236, 10.458, 5.155], [0.541, 7.594, 7.672], [1.449, 9.076, 11.287], [6.641, 9.567, 5.126], [3.904, 3.24, 8.333], [10.012, 4.357, 8.703], [6.73, 9.697, 9.607], [6.643, 8.289, 7.441], [4.166, 6.219, 9.418], [6.475, 4.747, 10.493], [0.61, 9.943, 12.312], [7.672, 0.173, 7.232], [3.024, 9.386, 11.499], [0.144, 10.117, 7.44], [0.609, 8.67, 5.271], [5.844, 3.1, 6.57], [0.024, 8.908, 8.52], [0.727, 7.261, 6.072], [7.322, 1.73, 5.046], [0.303, 6.21, 11.345], [4.307, 7.63, 13.023], [1.289, 7.463, 11.633], [1.306, 0.767, 5.515], [0.179, 10.134, 5.809], [4.355, 8.456, 11.647], [0.671, 2.4, 7.488], [5.996, 5.26, 11.934], [3.73, 6.478, 6.338], [7.495, 7.1, 5.312], [5.516, 9.654, 11.814], [7.357, 3.101, 5.953], [1.576, 2.126, 20.35], [4.524, 0.245, 18.586], [6.742, 7.222, 24.032], [0.446, 3.813, 20.269], [9.5, 3.721, 18.877], [7.89, 1.972, 24.46], [9.117, 2.84, 11.827], [8.216, 3.723, 22.647], [6.809, 2.015, 20.529], [9.871, 8.986, 20.754], [2.64, 5.468, 24.457], [0.242, 3.719, 22.454], [0.203, 8.971, 24.412], [0.42, 0.384, 20.384], [8.271, 2.042, 19.068], [7.891, 8.97, 24.46], [5.638, 3.677, 20.276], [5.49, 3.724, 22.447], [3.24, 8.939, 18.523], [3.068, 1.796, 19.01], [0.351, 7.118, 20.378], [6.742, 3.722, 24.033], [2.646, 8.975, 24.456], [5.449, 8.973, 24.401], [4.082, 8.974, 22.927], [9.576, 1.979, 20.788], [9.333, 8.972, 22.938], [2.645, 1.972, 24.456], [9.622, 7.255, 18.781], [2.961, 3.722, 22.639], [7.999, 8.92, 17.195], [4.396, 7.093, 18.649], [1.905, 1.75, 17.448], [2.966, 7.222, 22.647], [4.32, 1.844, 20.794], [4.081, 1.974, 22.926], [6.745, 0.22, 24.033], [0.201, 1.973, 24.415], [9.333, 1.973, 22.939], [1.495, 3.72, 24.037], [5.676, 0.186, 20.377], [3.315, 6.678, 15.346], [8.214, 7.225, 22.642], [5.445, 5.473, 24.404], [1.495, 7.222, 24.037], [5.492, 7.22, 22.445], [0.244, 7.225, 22.453], [9.727, 0.263, 18.788], [2.965, 0.225, 22.64], [9.552, 5.515, 20.742], [9.93, 9.662, 15.371], [1.5, 0.221, 24.038], [2.098, 10.291, 19.533], [5.669, 7.234, 20.331], [1.592, 5.478, 20.776], [2.417, 9.187, 16.829], [1.626, 4.261, 18.62], [0.197, 5.476, 24.405], [4.363, 8.952, 20.702], [7.887, 5.475, 24.456], [4.079, 5.471, 22.929], [2.974, 5.589, 19.295], [5.449, 1.975, 24.4], [6.977, 3.693, 18.623], [6.759, 5.398, 20.498], [8.202, 5.416, 19.023], [7.145, 0.202, 18.929], [8.218, 0.222, 22.647], [0.244, 0.221, 22.457], [5.493, 0.221, 22.447], [8.297, 8.941, 19.163], [9.329, 5.475, 22.932], [1.716, 3.7, 16.328], [4.101, 3.674, 18.923], [1.948, 7.47, 19.249], [2.079, 2.728, 9.918], [-0.164, 3.738, 13.376], [7.622, 5.949, 13.363], [3.458, 8.989, 14.876], [7.301, 3.739, 16.026], [5.217, 8.983, 16.157], [8.5, 4.242, 14.334], [5.002, 1.637, 12.024], [6.069, 5.496, 15.045], [0.285, 2.543, 15.205], [8.301, 1.773, 17.018], [3.006, 5.373, 10.149], [7.054, 7.232, 18.849], [5.617, 3.03, 13.75], [8.208, 7.446, 14.849], [4.147, 0.813, 14.12], [6.49, 7.186, 16.441], [-0.098, 0.849, 16.544], [1.734, 5.009, 14.159], [4.294, 5.521, 20.813], [9.75, 8.692, 13.423], [6.904, 8.941, 20.653], [9.81, 7.576, 16.409], [6.467, 0.146, 16.815], [4.236, 5.088, 13.725], [3.594, 3.361, 15.273], [8.138, 5.634, 17.042]]}, "run_times": ["melt and quench of 2 cells with the learned potential PET-MAD, 64 runs (174 atoms): 2,160 to 6,438 s each on 4 vCPUs (AMD EPYC, Intel Xeon).", "r²SCAN relaxation in VASP, 128 runs (174 atoms): 1,332 to 7,507 s each on 16 vCPUs (AMD EPYC, Intel Xeon).", "HSE06 single point in VASP, 4 runs (174 atoms): 1,498 to 1,744 s each on 16 vCPUs (AMD EPYC)."]}